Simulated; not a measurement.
{"material": "amorphous Si₉₂Zr₈ oxynitride with 84% N", "nominal_atomic_percent": {"N": 49.12, "O": 9.36, "Si": 38.2, "Zr": 3.32}, "how_its_cells_were_made": "The learned potential PET-MAD-S 1.6 cooled 6 melts of about 100 atoms (starting temperature 3500 to 4300 K) at 78 to 94 K/ps, with its pressure corrected to DFT's, to 45% of their starting temperature, and then to 300 K in a few ps. VASP, in r²SCAN+rVV10 without spin, then relaxed each glass's atoms and volume at 0 K. Springs kept the hot anions from pairing. So fast a quench leaves more disorder than a real glass has, and the composition may really crystallise or unmix.", "cells": 6, "density": {"method": "The volume that VASP's r²SCAN+rVV10 gave after the learned potential's quench.", "known_error": "It was 4% from the measured density (root mean square) in 45 oxide glasses and dense films.", "g_per_cm3": 3.19}, "thermal_conductivity": {"method": "Calculated by the harmonic theory of Allen and Feldman, in r²SCAN+rVV10 without spin, by our plane-wave PAW DFT code. That relaxed each cell's atoms again at its volume, to 0.003 eV/Å, and found its force constants by perturbation theory, at 500 eV and Γ. They were interpolated to 4×4×4 wavevectors, with the long-ranged forces of the Born charges. A mode's diffusivity sums its couplings to the others by the heat flux, and we gave that sum's delta function a Gaussian's standard deviation of 1.8 meV, which is four spacings of the lower half of the modes. The modes have Bose–Einstein statistics, and the structure is frozen at every temperature. Anharmonicity, the long free paths of sound waves, any electrons' heat and a film's interfaces are left out.", "known_error": "It usually reads low, and it failed its check on films. For about 55 bulk oxide glasses at room temperature, it gave a median 0.8 of the measured value, and 0.65 to 1.1 for eight in ten. About a quarter of those were measured as diffusivities, which we multiplied by our own heat capacities. For 19 oxide and nitride films the median was 0.8 too, but that range was 0.5 to 1.6, and it predicted the changes between one laboratory's films no better than assuming none. In–Zn and In–Ga–Zn oxides read 0.45 to 0.75, and no oxide of Hf or Zr could be checked. Other temperatures are nearly unchecked, and the cold values can be much lower still, as Si₃N₄'s was at 100 K.", "numerical_tests": "In tests on three to fourteen oxide cells each, other k-points, a higher cutoff or HSE06 moved the value at 300 K by under 2%. Twice the atoms moved Al₂O₃'s by 2%, and SiO₂'s by −1 ± 8%. VASP's force constants, with our own sum, agreed within 3% in two cells.", "cautions": ["Some of these results are doubtful; see the notes after them."], "at_300_k_w_per_m_k": 1.23, "its_standard_error_over_the_cells": 0.03, "by_cell_at_300_k_w_per_m_k": {"1": 1.29, "2": 1.12, "3": 1.22, "4": 1.17, "5": 1.25, "6": 1.32}, "thermal_diffusivity_at_300_k_mm2_per_s": 0.604, "by_temperature_w_per_m_k": {"100 K": 0.445, "150 K": 0.722, "200 K": 0.939, "250 K": 1.1, "300 K": 1.23, "400 K": 1.4, "500 K": 1.5, "600 K": 1.57}, "notes_on_the_results": {"cautions": ["In every cell, halving or doubling the Gaussian changes the value at 100 K by 10 to 13%."]}}, "minimum_thermal_conductivity": {"method": "Cahill and Pohl's formula, for comparison, with the speeds of sound from Voigt's averages of VASP's r²SCAN+rVV10 elastic constants. For those a learned potential proposed how the ions follow a strain.", "known_error": "For about 75 oxides and nitrides, the value at 300 K was a median 1.0 times the measured one, and 0.7 to 1.6 for eight in ten. Such cells' Young's moduli average about a fifth under the measured ones, so the speeds are probably a tenth low.", "longitudinal_and_transverse_speeds_km_per_s": [9.01, 5.13], "at_300_k_w_per_m_k": 1.5, "at_high_temperature_w_per_m_k": 2.1}, "thermodynamics": {"method": "Our harmonic sums over the same r²SCAN+rVV10 modes of our DFT code, at constant volume.", "known_error": "They weren't checked against measurements. They leave out anharmonicity, expansion, the glass transition and the configurational entropy.", "heat_capacity_j_per_g_k": {"100 K": 0.164, "150 K": 0.303, "200 K": 0.431, "250 K": 0.543, "300 K": 0.639, "400 K": 0.781, "500 K": 0.875, "600 K": 0.938}, "vibrational_entropy_at_300_k_j_per_k_and_mole_of_atoms": 10.9, "zero_point_energy_mev_per_atom": 108.0}, "vibrations": {"method": "Our sums over the same harmonic r²SCAN+rVV10 modes and Allen–Feldman diffusivities of our DFT code, with the cells pooled. A participation ratio is 1 where all atoms share a mode's energy equally.", "known_error": "They weren't checked against measurements. In four cells of various glasses, VASP's wavenumbers agreed within about 5 cm⁻¹ (root mean square). So small a cell describes the lowest band poorly, and overstates a localised mode's participation ratio.", "columns": ["per cent of the modes", "their mean diffusivity in mm²/s", "per cent of the conductivity at 300 K", "their mean participation ratio at Γ", "per cent of the infrared intensity at Γ, by the Born charges of every cell"], "by_wavenumber_per_cm": {"0 to 100": [1.5, 1.8, 7.7, 0.1, 0.1], "100 to 200": [8.1, 0.831, 18.9, 0.34, 0.7], "200 to 300": [11.8, 0.724, 22.2, 0.48, 1.4], "300 to 400": [13.0, 0.677, 20.5, 0.49, 2.8], "400 to 500": [12.0, 0.547, 13.3, 0.47, 6.6], "500 to 600": [8.7, 0.448, 6.6, 0.43, 6.7], "600 to 700": [8.8, 0.366, 4.5, 0.37, 8.2], "700 to 800": [9.2, 0.231, 2.3, 0.3, 15.0], "800 to 900": [8.4, 0.249, 1.8, 0.25, 23.7], "900 to 1000": [7.3, 0.238, 1.1, 0.2, 17.5], "1000 to 1100": [5.8, 0.276, 0.8, 0.18, 11.8], "1100 to 1200": [4.2, 0.183, 0.3, 0.09, 3.7], "1200 to 1300": [1.0, 0.055, 0.0, 0.03, 1.3], "1300 to 1400": [0.2, 0.071, 0.0, 0.02, 0.6]}}, "dielectric_response": {"method": "Perturbation theory in r²SCAN+rVV10 by our DFT code, on a shifted 2×2×2 mesh, with the ions' part from the harmonic modes at Γ. One soft mode can dominate that part in a cell, so these are medians over every cell.", "known_error": "These weren't themselves checked against measurements. In 356 oxide cells both constants were a median 2% above those of a method in VASP, whose static constant erred by about 25% against measured oxides. That one was 1.6 to 1.8 times too high for five of nine films with much La or Zr, and only 0.4 to 0.6 of the four highest measured constants, those of Nb₂O₅, SrTa₂O₆, LaLuO₃ and a bismuth borate.", "electronic_dielectric_constant": 4.12, "static_dielectric_constant": 9.03, "mean_born_charges_e": {"N": -2.48, "O": -2.09, "Si": 3.3, "Zr": 4.43}}, "run_times": ["r²SCAN+rVV10 relaxation, perturbation theory with a field and Allen–Feldman sums in our DFT code, 6 runs (99 to 101 atoms): 349 to 395 s each on 16 vCPUs (AMD EPYC)."]}